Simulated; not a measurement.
{"formula": "SrNb2V2O11", "space_group": "Cm", "property": "point defect", "of": {"defect": "O vacancy", "site": ["O", "4b", 0.4743, 0.2592, 0.7445]}, "method": {"name": "DD-RSH-CAM supercell at one k-point, with the atoms held where r²SCAN left them after a search in PBEsol, and corrected for its size", "program": "Our DFT code for the hybrid's energies, with VASP 6.6.1 for the search and the defect's orbitals, our DFT code for the band gap and the permittivities, and pydefect 0.10.1 for the correction", "known_error": "Seven anion vacancies' levels were 0.2 eV from measured ones on average. Those checks against measurement, and any on this hybrid's levels in the notes, took its energies from VASP, and weren't repeated with our DFT code's, which are used here."}, "notes": ["The remaining notes are on the crystal's structure and ground state.", "In our tests on thirteen oxides of pentavalent V, the gap in r²SCAN was from 13% narrower than the measured one to 30% wider, and more often wider."], "caution": "Some of these results are doubtful; see the notes after them.", "values": {"host_band_gap_eV": 5.01, "stable_charges": [2, 1, 0], "further_charges_may_be_stable": true, "transition_levels": [{"charges": "+2/+1", "above_valence_band_eV": 3.25, "below_conduction_band_eV": 1.76}, {"charges": "+1/0", "above_valence_band_eV": null, "below_conduction_band_eV": null}]}, "structure": {"cell": {"a": 9.526, "b": 5.552, "c": 9.504, "beta": 109.22}, "sites": [["Sr", "2a", 0, 0, 0], ["Nb", "2a", 0.0863, 0, 0.3896], ["Nb", "2a", 0.8271, 0, 0.6116], ["V", "2a", 0.3659, 0, 0.185], ["V", "2a", 0.5735, 0, 0.8157], ["O", "2a", 0.2326, 0, 0.2714], ["O", "2a", 0.2718, 0, 1.0063], ["O", "2a", 0.5986, 0, -0.0057], ["O", "2a", 0.7466, 0, 0.7896], ["O", "2a", 0.9269, 0, 0.4687], ["O", "4b", 0.192, 0.2505, 0.5164], ["O", "4b", 0.4745, 0.2593, 0.2262], ["O", "4b", 0.4743, 0.2592, 0.7445]], "relaxed_in": "r²SCAN", "starting_structure": "a calculated one from the Open Quantum Materials Database"}, "ground_state": {"method": "r²SCAN", "program": "our DFT code", "energy_above_hull_meV_per_atom": 0, "magnetic_order": "none"}, "notes_on_the_results": {"notes": ["By its imaginary polar vibration the perfect crystal would distort at 0 K, and these numbers are for the undistorted form.", "Charges from +2 to 0 were calculated, in a supercell of 48 atoms whose images lie 9.5 Å apart. There, at one mean-value k-point, away from Γ, VASP relaxed ten defect structures with PBEsol, and then, with r²SCAN, the best at each charge that the defect held. A relaxation stops, often at its first step in the second functional, once it is predicted to gain under 4 meV more in the first or 8 meV in the second, and that gain is counted. One that runs out of steps may have up to 50 meV left. The size correction (after Kumagai and Oba) uses a static permittivity taken as 14 to 152 by axis. In our DFT code's perturbation theory with r²SCAN a polar vibration is imaginary, at 41i cm⁻¹, so the crystal has no static permittivity of its own, and that vibration is taken as real and very soft. Of three sites it is on the one that is lowest at a charge of +2, by 0.23 and 1.91 eV in PBEsol. Its other charges were started only there, and on another site its levels may differ. Of the eight sites that O has, only three were calculated.", "VASP then ran DD-RSH-CAM on three of the defect's structures and on the perfect cell, with the atoms held. Those are the states that were stable in r²SCAN or might become so, and the hybrid hasn't tested any other charge. The valence-band top is the perfect cell's highest level, moved by r²SCAN's step from its k-point to the true top, and the gap of 5.0 eV is DD-RSH-CAM's by our DFT code. DD-RSH-CAM's share of exact exchange falls from 100% at short range to 22% at long range, which is the inverse of the crystal's electronic permittivity, and is half way between at 0.4 Å. Where a band edge is made of d levels whose shell isn't full, DD-RSH-CAM's gap can be far too wide: by 1 to 3 eV in the monoxides from MnO to NiO (Liu et al., 2020, J. Phys.: Condens. Matter 32, 015502). In our tests it is 0.7 eV too wide in TiO₂, whose shell is empty, and in LiCoO₂, whose cobalt has no moment, it is 6.5 eV where HSE06 gives 4.2. Our DFT code then ran each of VASP's DD-RSH-CAM supercells again, with its own PAW files, starting from VASP's spins, and sought no other spin. The hybrid's energies and forces, the potentials for its size corrections and the perfect cell's levels are all our DFT code's. VASP's runs give only the shapes and heights of the defect's orbitals, which decide whether a state counts, and the atoms' shares of the spin.", "As the Fermi level rises through the gap, the defect's charge goes from +2 to +1, then 0. (+2/+1) lies 3.25 eV above the valence-band top and 1.76 eV below the conduction-band bottom. (+1/0) isn't settled: at a charge of 0, a further electron may well be held like the one before it, but this method can't show by how much. It isn't known whether the defect can turn negative.", "Counting from the valence-band top, the study from r²SCAN's energies, in HSE06's gap of 3.7 eV, has (+2/+1) at 3.25 eV; (+1/0) not settled. That puts (+2/+1) 0.44 eV below HSE06's conduction-band bottom. That study's energy at a charge of +1 isn't plain r²SCAN's, whose self-interaction tends to spread a carrier. The trapped electron's energy is taken from its orbital, as calculated in the same structure without that carrier. That study's figures are by VASP.", "At a charge of +2, one O atom nearby moves 2.7 Å, into the empty site (so that the vacancy is then on that atom's site), and then has 1 V at 1.69 Å. At a charge of +1, with one unpaired electron and 93% of the atoms' spin on one V, one O atom nearby moves 2.7 Å, into the empty site (so that the vacancy is then on that atom's site), and then has 1 V at 1.72 Å and 1 Nb at 2.12 Å.", "At a charge of +2, DD-RSH-CAM leaves a force of 2.1 eV/Å, net of any in the perfect cell, on an atom, so that state might gain up to some tenths of an eV by relaxing. With self-interaction taken out, the study in r²SCAN traps an electron 0.44 eV from the conduction-band bottom, at a charge of +1. Methods can differ by half an eV or more on such a carrier, even on one structure.", "At a charge of +2 at least one starting structure didn't settle, or rearranged the whole cell, and is left out.", "At a charge of +2 and +1 the vacancy has moved from the site that is named to a neighbouring one, which may be of another kind. Only the nearest neighbours are listed, so longer bonds may be left out."]}, "run_times": {"this_property": ["Our DFT code, r²SCAN DFPT permittivity and Born charges with their ground state (16 atoms, 64 k-points, further k-points of its own for the field's response): 21 s on 16 vCPUs (AMD EPYC).", "Our DFT code, RPA@r²SCAN dielectric matrix at one q-point with its ground state (16 atoms, 3 k-points, 990 empty bands, 150 eV screening cutoff): 37 s on 16 vCPUs (AMD EPYC).", "Our DFT code, DD-RSH-CAM single point (16 atoms, 32 k-points): 66 s on 16 vCPUs (AMD EPYC).", "Our DFT code, r²SCAN single point (16 atoms, 32 k-points): 12 s on 4 vCPUs (AMD EPYC).", "Our DFT code, HSE06 single point (16 atoms, 32 k-points): 45 s on 16 vCPUs (AMD EPYC).", "Our DFT code, r²SCAN single point with band energies (16 atoms, 81 k-points, bands at 4 k-points): 20 s on 4 vCPUs (AMD EPYC).", "Our DFT code, r²SCAN DFPT Γ-point phonons, permittivity and Born charges with their ground state (16 atoms, 64 k-points, further k-points of its own for the field's response): 40 s on 16 vCPUs (AMD EPYC).", "pydefect, finite-size charge corrections, 17 runs: 2 to 4 s each on 4 vCPUs, summing to 43 s.", "Our DFT code, DD-RSH-CAM single point of a supercell, 4 runs (1 k-point): from 74 s (48 atoms) to 5.3 min (47 atoms, spin-polarised) on 4 vCPUs (Intel Xeon), summing to 12 min.", "Its runs, timed or not, include those on the perfect crystal, and the semilocal search for the defect's structures."]}}